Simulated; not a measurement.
{"formula": "C27H34N6RuSi3", "space_group": "R3", "property": "spin–orbit splittings at the band edges", "method": {"name": "r²SCAN with spin–orbit coupling", "program": "dft", "known_error": "In our tests on 11 semiconductors with no atom heavier than tellurium, r²SCAN's split-off energies were typically 5% under the measured ones (in Carrier and Wei, arXiv:cond-mat/0403409), while its gaps are usually too narrow, and its spin splittings have had only one test against measurement (Sakano et al., arXiv:1205.3005)."}, "notes": ["The bands, and so the gap, were made self-consistent with spin–orbit coupling, with no atom moved.", "Coordinates of k are in the reciprocal axes of the conventional cell.", "The remaining notes are on the crystal's structure and ground state.", "In a crystal of molecules, the gap in r²SCAN+rVV10 was typically 35 to 45% narrower than by G₀W₀ in our tests."], "structure": {"cell": {"a": 15.088, "c": 10.957}, "sites": [["N", "9b", 0.0412, 0.8131, 0], ["N", "9b", 0.0434, 0.1336, 0.1296], ["H", "3a", 0, 0, 0.8639], ["H", "9b", 0.0299, 0.6776, 0.925], ["H", "9b", 0.0926, 0.904, 0.7402], ["H", "9b", 0.1035, 0.421, 0.0395], ["H", "9b", 0.1108, 0.6694, 0.3856], ["H", "9b", 0.1083, 0.4147, 0.5343], ["H", "9b", 0.1259, 0.0981, 0.6812], ["H", "9b", 0.1424, 0.39, 0.3126], ["H", "9b", 0.1381, 0.3857, 0.679], ["H", "9b", 0.1516, 0.6878, 0.1108], ["H", "9b", 0.1457, 0.0745, 0.2546], ["H", "9b", 0.1601, 0.3325, 0.546], ["Ru", "3a", 0, 0, 0.0067], ["Si", "9b", 0.1512, 0.1146, 0.9067], ["C", "9b", 0.0052, 0.6047, 0.6636], ["C", "9b", 0.0105, 0.8499, 0.747], ["C", "9b", 0.0134, 0.4635, 0.9279], ["C", "9b", 0.0176, 0.5207, 0.826], ["C", "9b", 0.0287, 0.2306, 0.295], ["C", "9b", 0.0919, 0.8718, 0.0982], ["C", "9b", 0.1244, 0.7405, 0.0921], ["C", "9b", 0.1456, 0.0053, 0.2285], ["C", "9b", 0.1636, 0.4013, 0.584]], "relaxed_in": "r²SCAN+rVV10", "starting_structure": "a measured one from the Crystallography Open Database"}, "values": {"r²SCAN_gap_without_the_coupling_eV": 2.82, "r²SCAN_gap_with_the_coupling_eV": 2.76, "valence_top_at": "near k = (0, 0, 0.5)", "conduction_bottom_at": "near k = (0.46, 0.42, 0.35)", "valence_spin_splitting_meV": 46, "conduction_spin_splitting_meV": 1}, "ground_state": {"method": "r²SCAN+rVV10", "program": "dft", "energy_above_hull_meV_per_atom": 205, "magnetic_order": "none"}, "notes_on_the_results": {"notes": ["Without the coupling, the conduction edge at the zone-boundary point k = (0.5, 0.5, 0) has three levels within 160 meV. With it, the second pair of levels there lies 70 meV higher than the first, and the third 160 meV higher. The closest fit to one threefold level has a split-off energy of 2.5 meV. That doesn't count as a value, since unrelated levels can fit so small an energy by chance.", "Without the coupling, the valence edge isn't a threefold level that lies clear of the other bands, so it gets no split-off energy.", "Spins at the valence edge: the band's two branches lie 46 meV apart, with their spins along [0 0 1]. The edge is a valley away from the k-points at which time reversal makes them meet, so it has no linear coefficient. Of such points the band comes nearest to the edge at the zone-boundary point k = (0.5, 0, 0.5), 22 meV lower, near which its branches part by 2αk, with α of 0.14 eV Å roughly along [3 2 0] and next to nothing across it.", "Spins at the conduction edge: the band's two branches lie 1.2 meV apart. The edge is a valley away from the k-points at which time reversal makes them meet, so it has no linear coefficient."]}, "run_times": {"this_property": ["r²SCAN single point, 2 runs (71 atoms): 12 s (3×3×3 k-mesh) and 22 s (4×4×4 k-mesh) on 16 vCPUs (Intel Xeon).", "r²SCAN single point with band energies, 2 runs (71 atoms, 3×3×3 k-mesh): 35 s (bands at 58 k-points) and 37 s (bands at 40 k-points) on 16 vCPUs.", "r²SCAN+SOC single point with band energies (71 atoms, 3×3×3 k-mesh, with a search for the band edges over many further k-points): 63 s on 16 vCPUs (AMD EPYC).", "Together these used 45 vCPU-minutes."]}}